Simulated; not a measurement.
{"formula": "LaAgW2O8", "space_group": "P-1", "property": "band gap under pressure", "method": {"name": "r²SCAN, from cells of slightly less and more volume with the shape and atoms relaxed, at 0 K", "program": "dft", "known_error": "In our tests of r²SCAN on nine mostly stiff crystals without moments, the gap's dE/d ln V was on average 1.0 eV from the measured one and its dE/dP 7 meV per GPa, though a soft crystal's error per GPa can be many times that."}, "notes": ["The slopes leave out spin–orbit coupling, which can change them.", "The remaining notes are on the crystal's structure and ground state.", "r²SCAN puts Cu's and Ag's filled d levels too high, so such a compound's gap is typically 0.8 to 1.5 eV too narrow, and can close."], "structure": {"cell": {"a": 5.18, "b": 5.892, "c": 6.502, "alpha": 64.84, "beta": 68.47, "gamma": 87.22}, "sites": [["Ag", "1a", 0, 0, 0], ["La", "1e", 0.5, 0.5, 0], ["W", "2i", 0.2646, 0.8291, 0.4765], ["O", "2i", 0.1253, 0.1806, 0.3197], ["O", "2i", 0.2452, 0.7314, 0.2601], ["O", "2i", 0.2888, 0.5386, 0.7112], ["O", "2i", 0.38, -0.0207, 0.7091]], "relaxed_in": "r²SCAN", "starting_structure": "a calculated one from the Alexandria database"}, "values": {"gap_slope_with_pressure_meV_per_GPa": -44.2, "gap_slope_with_log_volume_eV": 2.77, "least_direct_gap_slope_with_log_volume_eV": 2.77, "hydrostatic_bulk_modulus_GPa": 62.7}, "ground_state": {"method": "r²SCAN", "program": "dft", "energy_above_hull_meV_per_atom": 33, "band_gap_eV": 2.08, "band_gap_with_spin_orbit_eV": 2.05, "magnetic_order": "none"}, "notes_on_the_results": {"notes": ["With 2% less and more volume (steps of 0.02 in ln V), and the shape and atoms relaxed, the pressure changes by +1.34 and −1.16 GPa, which is a bulk modulus of 62.7 GPa. Each 1% of volume changes a by 0.16%, b by 0.79% and c by 0.21%, and the angles too.", "The r²SCAN gap changes by −53 meV when squeezed and by +58 meV when stretched, so dE/d ln V is 2.77 eV and dE/dP is −44.2 meV per GPa.", "The least direct gap changes by −58 meV when squeezed and by +53 meV when stretched, so its dE/d ln V is 2.77 eV and its dE/dP is −44.2 meV per GPa.", "The remaining notes are on the crystal's structure and ground state.", "The crystal lies 33 meV per atom above another structure of this formula, one built by analogy with a form of GdAgW₂O₈, in space group C2/m."]}, "run_times": {"this_property": ["r²SCAN relaxation in a fixed cell, 9 runs (12 atoms, 280 k-points): from 16 s (4 steps) to 31 s (6 steps) on 16 vCPUs (AMD EPYC), summing to 3.7 min.", "r²SCAN single point with band energies, 3 runs (12 atoms, 64 k-points): from 5 s (bands at 95 k-points) to 8 s (bands at 127 k-points) on 16 vCPUs (AMD EPYC), summing to 20 s.", "Together these used 65 vCPU-minutes."]}}